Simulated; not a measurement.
{"formula": "K2InPuO6", "space_group": "Fm-3m", "property": "magnetic ordering temperature, exchange couplings and magnons", "method": {"name": "r²SCAN+U (U = 1 eV on Pu) fit to collinear orders' energies, with a classical Monte Carlo", "program": "The DFT code and UppASD 6.0.2", "known_error": "Our tests had too few crystals with such spins to give its error."}, "notes": ["The couplings are from the energies of collinear orders, with the relaxed crystal held. 10 runs were made, in cells of up to 40 atoms. The k-meshes have 16 to 36 points.", "The Curie–Weiss temperature is much rougher than an ordering temperature, and can have the wrong sign where couplings compete.", "With the same couplings, quantum spins S would have mean-field and Curie–Weiss temperatures (S + 1)/S times as large as these classical ones.", "With a U the couplings and magnons may still be too strong. Classical spins order too low, which can hide that in the temperature.", "The remaining notes are on the crystal's structure and ground state.", "With spin–orbit coupling a gap in r²SCAN+U is usually too narrow, so it needn't be nearer the real one than the gap without.", "r²SCAN+U can choose the wrong magnetic order, or give one to a crystal that really has none."], "caution": "Some of these results are doubtful; see the notes after them.", "values": {"neel_temperature_K": null}, "structure": {"cell": {"a": 8.316}, "sites": [["K", "8c", 0.25, 0.25, 0.25], ["In", "4a", 0, 0, 0], ["Pu", "4b", 0.5, 0.5, 0.5], ["O", "24e", 0.2594, 0, 0]], "relaxed_in": "r²SCAN+U (U = 1 eV on Pu)", "starting_structure": "a calculated one from the Alexandria database"}, "ground_state": {"method": "r²SCAN+U", "program": "dft", "energy_above_hull_meV_per_atom": 34, "magnetic_order": "antiferromagnetic"}, "notes_on_the_results": {"notes": ["Because of the f moments of Pu, none of the figures below is given as a value.", "They are fitted to E = −Σ J e·e over pairs of unit vectors, so a positive J favours parallel spins. There are 2 couplings, out to 8.3 Å, which take in those of longer bonds. The fit misses the energies by 0.01 meV per spin, where those energies span 9.3 meV per spin. The spins are Pu 1.0 μB, by the orders' net moments. Spin–orbit coupling is left out, and the functional describes the f moments of Pu badly, so what follows may be far from the truth.", "The chief couplings in meV, each with the first atom's number of such neighbours and how their spins lie: Pu–Pu −1.16 (12 at 5.88 Å, 67% opposed), +0.03 (6 at 8.32 Å, parallel).", "All of one atom's couplings add up to: Pu +4.80 meV. In such a sum each counts as positive where it favours this order. In the model, parallel spins lie 9.3 meV per spin above this order, with the structure held.", "In the model this order is stable against every small turn, so no spiral, canting or other order lies lower.", "In a classical Monte Carlo (UppASD) it orders at 6.8 K, against 19 K in mean field. Couplings that oppose this order cancel 49% of those that favour it. The Monte Carlo's figure is sensitive to errors in that share. The Curie–Weiss temperature is −53 K for these classical spins.", "Magnons, by UppASD's linear spin-wave theory without anisotropy: their band is 19 meV wide, and long waves travel at 12 km/s in the fastest direction and 1.7 in the slowest.", "The remaining notes are on the crystal's structure and ground state.", "The ground state's moments on plutonium are the spins alone, without the orbital moments that spin–orbit coupling brings. The real moments on plutonium, and their order, may be quite different, or they may vanish."]}, "run_times": {"this_property": ["r²SCAN+U single point, 6 runs (spin-polarised): from 51 s (20 atoms, 36 k-points) to 2.3 min (40 atoms, 16 k-points) on 4 vCPUs (Intel Xeon), summing to 8.1 min.", "r²SCAN+U single point, 4 runs (40 atoms, 16 k-points, spin-polarised): 49 to 64 s each on 16 vCPUs (Intel Xeon), summing to 3.7 min.", "UppASD, classical Heisenberg Monte Carlo temperature scan with the model's ground state and spin waves (2 spins and 18 couplings per cell, supercells of some thousands of spins): 22 s on 16 vCPUs (AMD EPYC).", "Together these used 98 vCPU-minutes."]}}